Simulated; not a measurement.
{"formula": "Li3P", "space_group": "P6_3/mmc", "property": "Seebeck coefficient against doping and temperature", "of": {"carriers": "electrons"}, "method": {"name": "Boltzmann equation at a constant relaxation time, on HSE06's bands with spin–orbit coupling, as our own script fitted them to its levels and r²SCAN's", "program": "The DFT code and BoltzTraP2 26.3.1", "known_error": "In our only tests with gaps over 1 eV in r²SCAN, on three oxides and TiCoSb, whose gaps reach 2.2 eV, it fell short of all 14 measured coefficients, typically by a third."}, "notes": ["BoltzTraP2 interpolated the bands from 105 k-points that symmetry leaves distinct, and misses further points near the edges by about 2 meV.", "Each mass is that of one parabolic band with as many electrons and the same conductivity or Seebeck coefficient.", "The values without an axis are for grains of all orientations side by side.", "While one sign of carrier conducts, the coefficient depends on how the relaxation time changes with energy, and not on its length. The second set of values has scattering in proportion to the density of states, which in doped crystals missed measurements by more, nearly always falling short, and sometimes had the wrong sign.", "The highest power factor is sought among the dopings of 10¹⁷ to 10²¹ per cm³ that give the coefficient the carriers' own sign, and leave the Fermi level within 0.5 eV of the gap.", "Doping only moves the Fermi level in the static crystal's bands, which is crude at 10²¹ per cm³. Phonon drag and polarons are left out, and whether the crystal can be so doped or so heated isn't calculated."], "caution": "Some of these results are doubtful; see the notes after them.", "values": {"net_doping_per_cm3": [1e+18, 1e+19, 1e+20, 1e+21], "seebeck_coefficient_microvolt_per_K": {"300 K": [-399, -209, -66, null], "600 K": [-489, -294, -121, null], "900 K": [-542, -346, -163, null]}, "seebeck_coefficient_with_scattering_by_density_of_states_microvolt_per_K": {"300 K": [-349, -165, -42, null], "600 K": [-440, -246, -84, null], "900 K": [-492, -296, -119, null]}, "seebeck_coefficient_by_axis_microvolt_per_K": {"a": {"300 K": [-399, -209, -66, null], "600 K": [-489, -294, -121, null], "900 K": [-542, -346, -163, null]}, "c": {"300 K": [-399, -209, -66, null], "600 K": [-489, -294, -121, null], "900 K": [-542, -346, -163, null]}}, "conductivity_over_relaxation_time_1e18_per_ohm_m_s": {"300 K": [0.093, 0.93, 8.8, null], "600 K": [0.09, 0.9, 8.7, null], "900 K": [0.087, 0.87, 8.4, null]}, "conductivity_over_relaxation_time_by_axis_1e18_per_ohm_m_s": {"a": {"300 K": [0.081, 0.8, 7.6, null], "600 K": [0.078, 0.78, 7.5, null], "900 K": [0.076, 0.75, 7.3, null]}, "c": {"300 K": [0.12, 1.2, 11, null], "600 K": [0.11, 1.1, 11, null], "900 K": [0.11, 1.1, 11, null]}}, "undoped_seebeck_coefficient_microvolt_per_K": {"900 K": -380}, "undoped_seebeck_coefficient_with_scattering_by_density_of_states_microvolt_per_K": {"900 K": -706}, "undoped_seebeck_coefficient_by_axis_microvolt_per_K": {"a": {"900 K": -225}, "c": {"900 K": -668}}, "undoped_conductivity_over_relaxation_time_1e18_per_ohm_m_s": {"900 K": 0.0032}, "undoped_conductivity_over_relaxation_time_by_axis_1e18_per_ohm_m_s": {"a": {"900 K": 0.0031}, "c": {"900 K": 0.0033}}, "undoped_carriers_of_each_sign_per_cm3": {"900 K": 2.7e+16}, "fermi_level_above_the_conduction_band_bottom_eV": {"300 K": [-0.05, 0.02, 0.16, null], "600 K": [-0.16, -0.04, 0.14, null], "900 K": [-0.3, -0.11, 0.12, null]}, "conductivity_mass_in_electron_masses": {"300 K": [0.3, 0.3, 0.32, null], "600 K": [0.31, 0.31, 0.33, null], "900 K": [0.32, 0.32, 0.33, null]}, "seebeck_mass_in_electron_masses": {"300 K": [0.48, 0.48, 0.49, null], "600 K": [0.48, 0.48, 0.49, null], "900 K": [0.49, 0.49, 0.5, null]}, "highest_power_factor_over_relaxation_time_1e10_W_per_m_K2_s": {"300 K": 4.6, "600 K": 13, "900 K": 23}, "doping_at_that_power_factor_per_cm3": {"300 K": 3e+19, "600 K": 8e+19, "900 K": 2e+20}, "seebeck_coefficient_at_that_power_factor_microvolt_per_K": {"300 K": -131, "600 K": -136, "900 K": -134}, "gap_of_these_bands_eV": 1.28}, "structure": {"cell": {"a": 4.229, "c": 7.557}, "sites": [["Li", "2b", 0, 0, 0.25], ["Li", "4f", "1/3", "2/3", 0.5843], ["P", "2c", "1/3", "2/3", 0.25]], "relaxed_in": "r²SCAN", "starting_structure": "a measured one from the Crystallography Open Database"}, "ground_state": {"method": "r²SCAN", "program": "dft", "energy_above_hull_meV_per_atom": 0, "magnetic_order": "none"}, "notes_on_the_results": {"notes": ["The bands are r²SCAN's, corrected by a fit to HSE06's own levels at 58 k-points. Near the edges the fit misses a point that is left out of it by about 1 meV, on average.", "The bands have a gap of 1.28 eV, against a gap of 1.08 eV in r²SCAN with spin–orbit coupling.", "Within 0.3 eV of their bottom, the conduction bands have minima at K (2 valleys). Valleys with a barrier of under 15 meV between them count as one.", "The undoped values hang on the gap, and the coefficient above all on the assumption that electrons and holes have the same relaxation time. At 900 K they hold only for a perfect crystal, since a real one's defects can outnumber so few carriers. At 300 and 600 K the gap is too wide for the sums to give them.", "A null Seebeck coefficient at one doping is where the Fermi level would lie over 0.5 eV beyond the gap, which wasn't calculated.", "The remaining notes are on the crystal's structure and ground state.", "Learned potentials relaxed some other structures of this formula and put them higher, and DFT didn't calculate them, so one may still be lower.", "At its size, the gap in r²SCAN is typically 20 to 40% too narrow, by our tests, and can be under half the real one."]}, "run_times": {"this_property": ["r²SCAN+SOC single point with band energies, 2 runs (8 atoms, 108 k-points): 5 s (bands at 36 k-points) and 7 s (bands at 80 k-points) on 16 vCPUs (Intel Xeon).", "r²SCAN+SOC single point with band energies, 3 runs (8 atoms, 108 k-points): from 9 s (bands at 3 k-points) to 12 s (bands at 26 k-points) on 4 vCPUs (Intel Xeon), summing to 32 s.", "Gaussian-process model of a hybrid's correction to the bands, 3 runs: 1 s each on 4 vCPUs (AMD EPYC), summing to 3 s.", "HSE06+SOC single point with band energies, 2 runs (8 atoms, 75 k-points, light settings): 38 s (bands at 20 k-points) and 52 s (bands at 28 k-points) on 16 vCPUs (Intel Xeon).", "BoltzTraP2, band interpolation and Boltzmann transport (8 atoms, 6 bands, 105 irreducible k-points): 6 s on 4 vCPUs (AMD EPYC).", "BoltzTraP2, band interpolation and search for valleys (8 atoms, 6 bands, 105 irreducible k-points): 4 s on 4 vCPUs (AMD EPYC).", "Together these used 30 vCPU-minutes."]}}